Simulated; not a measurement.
{"formula": "Sr2MnFeO6", "space_group": "Fm-3m", "property": "magnetic moments under pressure", "method": {"name": "r²SCAN+U (U = 1.7 eV on Mn and 2.5 eV on Fe), from cells of slightly less and more volume with the shape and atoms relaxed, at 0 K", "program": "dft", "known_error": "In our tests of r²SCAN on three strongly magnetic metals, the net moment's fall with pressure was within 12% of the measured one in two of them, but three times too small in YFe₂, and in 29 crystals whose d ln m/d ln V was 1 or more, another meta-GGA found no magnetic order in half, and typically differed by a factor of two in the rest."}, "notes": ["The remaining notes are on the crystal's structure and ground state.", "r²SCAN+U can choose the wrong magnetic order, or give one to a crystal that really has none."], "caution": "The crystal's structure or ground state is in some doubt; see the notes after the results.", "structure": {"cell": {"a": 7.695}, "sites": [["Sr", "8c", 0.25, 0.25, 0.25], ["Mn", "4a", 0, 0, 0], ["Fe", "4b", 0.5, 0.5, 0.5], ["O", "24e", 0.2482, 0, 0]], "relaxed_in": "r²SCAN+U (U = 1.7 eV on Mn and 2.5 eV on Fe)", "starting_structure": "a calculated one from the Alexandria database"}, "values": {"log_moment_slope_with_log_volume": 0.74, "hydrostatic_bulk_modulus_GPa": 148}, "ground_state": {"method": "r²SCAN+U", "program": "dft", "energy_above_hull_meV_per_atom": 26, "magnetic_order": "ferromagnetic"}, "notes_on_the_results": {"notes": ["With 2% less and more volume (steps of 0.02 in ln V), and the shape and atoms relaxed, in the same magnetic order, the pressure changes by +2.96 and −2.95 GPa, which is a bulk modulus of 148 GPa.", "The integral of the spin density's size, which is 0.82 μB per atom, changes by −1.82% when squeezed and by +1.16% when stretched, so d ln m/d ln V is 0.74. The net moment changes by −0.235 and +0.120 μB per formula unit.", "The remaining notes are on the crystal's structure and ground state.", "The crystal comes out as a metal with its U, which suits insulators: a U favours moments, and an order of charges or orbitals that would open a gap can be missed."]}, "run_times": {"this_property": ["r²SCAN+U relaxation in a fixed cell, 3 runs (10 atoms, 9×9×9 k-mesh, spin-polarised, 3 steps): 11 to 18 s each on 16 vCPUs (Intel Xeon), summing to 43 s."]}}